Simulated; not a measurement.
{"material": "BaTiO₃/YInO₃ on PrScO₃(001)", "family": "junctions of perovskite oxides", "design": {"substrate": "PrScO3", "face": "001", "first": "BaTiO3", "second": "YInO3"}, "junction": "BaTiO₃/YInO₃ on PrScO₃(001)", "structure": "perovskite", "substrate": "PrScO₃", "face": "(001)", "method": {"program": "dft", "version": "0.2.0 for most permittivities and relaxations of superlattices", "settings": "PAW at 520 eV. Each layer is relaxed in r²SCAN as a strained bulk crystal. Its band edges are those of a dielectric-dependent hybrid, which is PBE0 with its share of exact exchange set once to the inverse of the layer's electronic permittivity in r²SCAN. r²SCAN adds the shifts from a finer k-mesh and from spin–orbit coupling. The potentials at the atoms of an r²SCAN superlattice line up the two layers, whose middles are held while the interfaces relax, and the barriers are the mean of its two interfaces'."}, "check_against_measurements": {"summary": "The barrier for holes was compared with five measured junctions (Schafranek et al., 2011; Treske et al., 2015; Baniecki et al., 2017; Kim et al., 2019; Hoffmann et al., 2026), which are too few for a verdict. Two of the five are photoemission values that their authors think 0.3 and 0.4 eV too small, and two more junctions were left out since laboratories disagree. Its mean error was 0.58 eV in a value, more than the measured values' mean size of 0.34 eV, and 0.43 eV in a change between two junctions, which beats predicting no change (0.73 eV) only through one of the five. Two barriers calculated as 1.1 eV were measured as 0.16 and 0.30 eV, and one calculated as −0.54 eV as 0.15 eV. HSE06, which hadn't been chosen beforehand, did better on the same five, with 0.37 eV in a value and 0.16 eV in a change. The barrier for electrons did worse than predicting no change, with a mean error of 1.2 eV on six junctions, whose values were derived from valence offsets and gaps, or from tunnelling fits that their authors call underestimates (Kim et al., 2017 and 2019; Cho et al., 2021). Alloys and the gaps are unchecked.", "properties": {"barrier for holes": {"bar": "missed, with too few cases, an error in a change of 0.43 eV, against a bar of 0.35 and 0.73 for predicting no change, and an error in a value of 0.58 eV, against a bar of 0.17", "least_change_taken_as_resolved": "0.75 eV"}}, "failed": {"barrier for electrons": "an error in a change of 0.83 eV, against a bar of 0.13 and 0.27 for predicting no change"}}, "warnings": "An alloy is one small ordered cell, the interfaces are undoped, and the atoms don't vibrate. Whether a layer could be grown, or would relax its strain, separate or take another structure, is untested. Each bulk layer keeps a centre of inversion, so a ferroelectric is calculated unpolarised. The superlattice's free planes can polarise. In five junctions with a titanate, barring their moves in the plane changed the r²SCAN line-up by up to 0.05 eV. Relaxed in the DFT code's r²SCAN, eleven alloys' lattice constants lay from 0.1% below to 0.8% above the interpolated ones, so an alloy's strains can be out by that much. Two B cations in equal amounts are in rock-salt order, whose gap may be far from a random alloy's. The layers share an AO plane at one interface and a BO₂ plane at the other, and the barriers are the mean of the two. Those planes leave no charge even where the cations' valences differ, so any electron gas is left out.", "definitions": "The barrier for electrons is the second layer's conduction edge less the first's, and that for holes is the first's valence edge less the second's. Of the four methods, the last is the result, and the only one that the check against measurements speaks of. The substrate only sets the lattice in the plane. Strain is positive under tension, against a lattice that in an alloy is interpolated linearly between calculated ones.", "barriers_from_the_first_layer_into_the_second_eV": {"r²SCAN": {"electrons": 1.297, "holes": -0.064}, "HSE06": {"electrons": 1.122, "holes": -0.099}, "dielectric-dependent hybrid": {"electrons": 1.323, "holes": 0.311}, "that hybrid with spin–orbit coupling": {"electrons": 1.329, "holes": 0.314}}, "calculated_alignment": "straddling (type I)", "layers": [{"material": "BaTiO₃", "is_an_ordered_model_of_an_alloy": false, "strains_along_the_cell_vectors_in_the_plane_percent": [1.04, 1.04], "principal_strains_in_the_plane_percent": [1.04, 1.04], "strain_along_the_growth_percent": -0.73, "mean_bonds_A": {"Ti–O": 2.006}, "mean_B_O_B_angles_degrees": {"in the plane": 180.0, "across the plane": 180.0}, "electronic_permittivity_r2scan": 6.06, "share_of_exact_exchange": 0.165, "orbitals_of_the_edges_r2scan": {"valence": {"O 2p": 0.999}, "conduction": {"Ti 3d": 1.0}}, "gap_eV": {"r²SCAN": 2.103, "HSE06": 3.154, "dielectric-dependent hybrid": 3.136, "that hybrid with spin–orbit coupling": 3.127}, "structure_before_relaxing_A": {"symbols": ["O", "O", "O", "O", "O", "O", "O", "O", "O", "O", "O", "O", "Ti", "Ti", "Ti", "Ti", "Ba", "Ba", "Ba", "Ba"], "cell": [[5.708, 0.0, 0.0], [0.0, 5.708, 0.0], [0.0, 0.0, 7.938357]], "positions": [[1.2843, 1.5697, -0.198481], [4.1383, 1.2843, 0.198481], [1.5697, 4.4237, -0.198481], [4.4237, 4.1383, 0.198481], [0.285368, 0.0, 1.984589], [2.568632, 2.854, 1.984589], [1.2843, 1.5697, 4.16766], [4.1383, 1.2843, 3.770697], [1.5697, 4.4237, 4.16766], [4.4237, 4.1383, 3.770697], [-0.285368, 0.0, 5.953768], [3.139368, 2.854, 5.953768], [0.0, 0.0, 0.0], [2.854, 2.854, 0.0], [0.0, 0.0, 3.969178], [2.854, 2.854, 3.969178], [2.854, 0.0, 1.984589], [0.0, 2.854, 1.984589], [2.854, 0.0, 5.953768], [0.0, 2.854, 5.953768]]}, "structure_after_relaxing_A": {"symbols": ["O", "O", "O", "O", "O", "O", "O", "O", "O", "O", "O", "O", "Ti", "Ti", "Ti", "Ti", "Ba", "Ba", "Ba", "Ba"], "cell": [[5.708, 0.0, 0.0], [0.0, 5.708, 0.0], [0.0, 0.0, 7.929431]], "positions": [[1.426964, 1.427024, 7.929335], [4.280964, 1.426976, 9.6e-05], [1.427036, 4.281024, 7.929335], [4.281036, 4.280976, 9.6e-05], [0.000145, -2.1e-05, 1.982358], [2.853855, 2.853979, 1.982358], [1.426964, 1.427024, 3.964812], [4.280964, 1.426976, 3.96462], [1.427036, 4.281024, 3.964812], [4.281036, 4.280976, 3.96462], [5.707855, 2.1e-05, 5.947074], [2.854145, 2.854021, 5.947074], [-0.0, -0.0, 0.0], [2.854, 2.854, 0.0], [-0.0, -0.0, 3.964716], [2.854, 2.854, 3.964716], [2.853994, -2e-05, 1.982358], [6e-06, 2.85398, 1.982358], [2.854006, 2e-05, 5.947074], [-6e-06, 2.85402, 5.947074]]}}, {"material": "YInO₃", "is_an_ordered_model_of_an_alloy": false, "strains_along_the_cell_vectors_in_the_plane_percent": [0.56, 0.56], "principal_strains_in_the_plane_percent": [0.56, 0.56], "strain_along_the_growth_percent": -0.13, "mean_bonds_A": {"In–O": 2.17}, "mean_B_O_B_angles_degrees": {"in the plane": 138.8, "across the plane": 131.6}, "electronic_permittivity_r2scan": 4.24, "share_of_exact_exchange": 0.236, "orbitals_of_the_edges_r2scan": {"valence": {"O 2p": 0.946, "In 4d": 0.052}, "conduction": {"O 2s": 0.265, "O 2p": 0.136, "In 5s": 0.339, "Y 4s": 0.01, "Y 5s": 0.247}}, "gap_eV": {"r²SCAN": 3.336, "HSE06": 4.176, "dielectric-dependent hybrid": 4.77, "that hybrid with spin–orbit coupling": 4.77}, "structure_before_relaxing_A": {"symbols": ["O", "O", "O", "O", "O", "O", "O", "O", "O", "O", "O", "O", "In", "In", "In", "In", "Y", "Y", "Y", "Y"], "cell": [[5.708, 0.0, 0.0], [0.0, 5.708, 0.0], [0.0, 0.0, 7.999969]], "positions": [[1.2843, 1.5697, -0.200001], [4.1383, 1.2843, 0.200001], [1.5697, 4.4237, -0.200001], [4.4237, 4.1383, 0.200001], [0.285397, 0.0, 1.999992], [2.568603, 2.854, 1.999992], [1.2843, 1.5697, 4.199986], [4.1383, 1.2843, 3.799983], [1.5697, 4.4237, 4.199986], [4.4237, 4.1383, 3.799983], [-0.285397, 0.0, 5.999977], [3.139397, 2.854, 5.999977], [0.0, 0.0, 0.0], [2.854, 2.854, 0.0], [0.0, 0.0, 3.999985], [2.854, 2.854, 3.999985], [2.854, 0.0, 1.999992], [0.0, 2.854, 1.999992], [2.854, 0.0, 5.999977], [0.0, 2.854, 5.999977]]}, "structure_after_relaxing_A": {"symbols": ["O", "O", "O", "O", "O", "O", "O", "O", "O", "O", "O", "O", "In", "In", "In", "In", "Y", "Y", "Y", "Y"], "cell": [[5.708, 0.0, 0.0], [0.0, 5.708, 0.0], [0.0, 0.0, 8.016528]], "positions": [[1.075544, 1.777609, 7.44306], [3.929544, 1.076391, 0.573468], [1.778456, 4.631609, 7.44306], [4.632456, 3.930391, 0.573468], [0.807572, 0.398198, 2.004132], [2.046428, 3.252198, 2.004132], [1.075544, 1.777609, 4.581732], [3.929544, 1.076391, 3.434796], [1.778456, 4.631609, 4.581732], [4.632456, 3.930391, 3.434796], [4.900428, -0.398198, 6.012396], [3.661572, 2.455802, 6.012396], [0.0, 0.0, -0.0], [2.854, 2.854, -0.0], [0.0, 0.0, 4.008264], [2.854, 2.854, 4.008264], [2.942895, -0.328845, 2.004132], [-0.088895, 2.525155, 2.004132], [2.765105, 0.328845, 6.012396], [0.088895, 3.182845, 6.012396]]}}], "superlattice": {"thicknesses_A": {"BaTiO₃": 21.8, "YInO₃": 26.1}, "atoms_held": [1, 3, 6, 8, 11, 14, 17, 20, 23, 26, 29, 31, 34, 36, 39, 42, 45, 48, 51, 53, 56, 59, 63, 66, 70, 73, 76, 79, 82, 85, 89, 92, 95, 98, 102, 105, 108, 111, 115, 118], "structure_before_relaxing_A": {"symbols": ["O", "O", "O", "O", "O", "O", "O", "O", "O", "O", "O", "O", "O", "O", "O", "O", "O", "O", "O", "O", "O", "O", "O", "O", "O", "O", "O", "O", "O", "O", "O", "O", "O", "Ti", "Ti", "Ti", "Ti", "Ti", "Ti", "Ti", "Ti", "Ti", "Ti", "Ti", "Ba", "Ba", "Ba", "Ba", "Ba", "Ba", "Ba", "Ba", "Ba", "Ba", "Ba", "O", "O", "O", "O", "O", "O", "O", "O", "O", "O", "O", "O", "O", "O", "O", "O", "O", "O", "O", "O", "O", "O", "O", "O", "O", "O", "O", "O", "O", "O", "O", "O", "O", "O", "O", "O", "O", "O", "O", "In", "In", "In", "In", "In", "In", "In", "In", "In", "In", "In", "In", "In", "Y", "Y", "Y", "Y", "Y", "Y", "Y", "Y", "Y", "Y", "Y", "Y", "Y"], "cell": [[5.708, 0.0, 0.0], [0.0, 5.708, 0.0], [0.0, 0.0, 47.859651]], "positions": [[1.426964, 1.427024, 47.859555], [1.426964, 1.427024, 7.929335], [1.426964, 1.427024, 15.858766], [4.280964, 1.426976, 7.929527], [4.280964, 1.426976, 15.858958], [1.427036, 4.281024, 47.859555], [1.427036, 4.281024, 7.929335], [1.427036, 4.281024, 15.858766], [4.281036, 4.280976, 7.929527], [4.281036, 4.280976, 15.858958], [0.000145, 5.707979, 1.982358], [0.000145, 5.707979, 9.911789], [0.000145, 5.707979, 17.84122], [2.853855, 2.853979, 1.982358], [2.853855, 2.853979, 9.911789], [2.853855, 2.853979, 17.84122], [1.426964, 1.427024, 3.964812], [1.426964, 1.427024, 11.894243], [1.426964, 1.427024, 19.823674], [4.280964, 1.426976, 3.96462], [4.280964, 1.426976, 11.894051], [4.280964, 1.426976, 19.823482], [1.427036, 4.281024, 3.964812], [1.427036, 4.281024, 11.894243], [1.427036, 4.281024, 19.823674], [4.281036, 4.280976, 3.96462], [4.281036, 4.280976, 11.894051], [4.281036, 4.280976, 19.823482], [5.707855, 2.1e-05, 5.947074], [5.707855, 2.1e-05, 13.876505], [2.854145, 2.854021, 5.947074], [2.854145, 2.854021, 13.876505], [2.854145, 2.854021, 21.805936], [0.0, 0.0, -0.0], [0.0, 0.0, 7.929431], [0.0, 0.0, 15.858862], [2.854, 2.854, 7.929431], [2.854, 2.854, 15.858862], [0.0, 0.0, 3.964716], [0.0, 0.0, 11.894147], [0.0, 0.0, 19.823578], [2.854, 2.854, 3.964716], [2.854, 2.854, 11.894147], [2.854, 2.854, 19.823578], [2.853994, 5.70798, 1.982358], [2.853994, 5.70798, 9.911789], [2.853994, 5.70798, 17.84122], [6e-06, 2.85398, 1.982358], [6e-06, 2.85398, 9.911789], [6e-06, 2.85398, 17.84122], [2.854006, 2e-05, 5.947074], [2.854006, 2e-05, 13.876505], [5.707994, 2.85402, 5.947074], [5.707994, 2.85402, 13.876505], [5.707994, 2.85402, 21.805936], [1.075544, 1.777609, 23.236599], [1.075544, 1.777609, 31.253127], [1.075544, 1.777609, 39.269655], [3.929544, 1.076391, 24.383535], [3.929544, 1.076391, 32.400063], [3.929544, 1.076391, 40.416591], [3.929544, 1.076391, 0.573468], [1.778456, 4.631609, 23.236599], [1.778456, 4.631609, 31.253127], [1.778456, 4.631609, 39.269655], [4.632456, 3.930391, 24.383535], [4.632456, 3.930391, 32.400063], [4.632456, 3.930391, 40.416591], [4.632456, 3.930391, 0.573468], [0.807572, 0.398198, 25.814199], [0.807572, 0.398198, 33.830727], [0.807572, 0.398198, 41.847255], [2.046428, 3.252198, 25.814199], [2.046428, 3.252198, 33.830727], [2.046428, 3.252198, 41.847255], [1.075544, 1.777609, 28.391799], [1.075544, 1.777609, 36.408327], [1.075544, 1.777609, 44.424855], [3.929544, 1.076391, 27.244863], [3.929544, 1.076391, 35.261391], [3.929544, 1.076391, 43.277919], [1.778456, 4.631609, 28.391799], [1.778456, 4.631609, 36.408327], [1.778456, 4.631609, 44.424855], [4.632456, 3.930391, 27.244863], [4.632456, 3.930391, 35.261391], [4.632456, 3.930391, 43.277919], [4.900428, 5.309802, 21.805935], [4.900428, 5.309802, 29.822463], [4.900428, 5.309802, 37.838991], [4.900428, 5.309802, 45.855519], [3.661572, 2.455802, 29.822463], [3.661572, 2.455802, 37.838991], [3.661572, 2.455802, 45.855519], [0.0, 0.0, 23.810067], [0.0, 0.0, 31.826595], [0.0, 0.0, 39.843123], [2.854, 2.854, 23.810067], [2.854, 2.854, 31.826595], [2.854, 2.854, 39.843123], [2.854, 2.854, 0.0], [0.0, 0.0, 27.818331], [0.0, 0.0, 35.834859], [0.0, 0.0, 43.851387], [2.854, 2.854, 27.818331], [2.854, 2.854, 35.834859], [2.854, 2.854, 43.851387], [2.942895, 5.379155, 25.814199], [2.942895, 5.379155, 33.830727], [2.942895, 5.379155, 41.847255], [5.619105, 2.525155, 25.814199], [5.619105, 2.525155, 33.830727], [5.619105, 2.525155, 41.847255], [2.765105, 0.328845, 21.805935], [2.765105, 0.328845, 29.822463], [2.765105, 0.328845, 37.838991], [2.765105, 0.328845, 45.855519], [0.088895, 3.182845, 29.822463], [0.088895, 3.182845, 37.838991], [0.088895, 3.182845, 45.855519]]}, "structure_after_relaxing_A": {"symbols": ["O", "O", "O", "O", "O", "O", "O", "O", "O", "O", "O", "O", "O", "O", "O", "O", "O", "O", "O", "O", "O", "O", "O", "O", "O", "O", "O", "O", "O", "O", "O", "O", "O", "Ti", "Ti", "Ti", "Ti", "Ti", "Ti", "Ti", "Ti", "Ti", "Ti", "Ti", "Ba", "Ba", "Ba", "Ba", "Ba", "Ba", "Ba", "Ba", "Ba", "Ba", "Ba", "O", "O", "O", "O", "O", "O", "O", "O", "O", "O", "O", "O", "O", "O", "O", "O", "O", "O", "O", "O", "O", "O", "O", "O", "O", "O", "O", "O", "O", "O", "O", "O", "O", "O", "O", "O", "O", "O", "O", "In", "In", "In", "In", "In", "In", "In", "In", "In", "In", "In", "In", "In", "Y", "Y", "Y", "Y", "Y", "Y", "Y", "Y", "Y", "Y", "Y", "Y", "Y"], "cell": [[5.708, 0.0, 0.0], [0.0, 5.708, 0.0], [0.0, 0.0, 47.859651]], "positions": [[1.121507, 1.582064, 47.370227], [1.426964, 1.427024, 7.929335], [1.486283, 1.459182, 15.84472], [4.280964, 1.426976, 7.929527], [4.345016, 1.401841, 15.893103], [1.599157, 4.581641, 47.331661], [1.427036, 4.281024, 7.929335], [1.483332, 4.248456, 15.837926], [4.281036, 4.280976, 7.929527], [4.334934, 4.309389, 15.883506], [0.090994, 5.712218, 1.924423], [0.000145, 5.707979, 9.911789], [0.08541, 5.677645, 17.83497], [2.729708, 2.848935, 2.050602], [2.853855, 2.853979, 9.911789], [2.784578, 2.855514, 17.855256], [1.376349, 1.351389, 4.006637], [1.426964, 1.427024, 11.894243], [1.380053, 1.32626, 20.024049], [4.225333, 1.435471, 3.941176], [4.280964, 1.426976, 11.894051], [4.262928, 1.343503, 19.653859], [1.342763, 4.283274, 4.002027], [1.427036, 4.281024, 11.894243], [1.599525, 4.346873, 20.075759], [4.219142, 4.238202, 3.943008], [4.281036, 4.280976, 11.894051], [4.326217, 4.220603, 19.704341], [5.673694, -0.010473, 5.955228], [5.707855, 2.1e-05, 13.876505], [2.843832, 2.84553, 5.960523], [2.854145, 2.854021, 13.876505], [3.199447, 2.590782, 21.645638], [-0.143657, 0.018284, -0.094765], [0.0, 0.0, 7.929431], [-0.12507, 0.000855, 15.881774], [2.854, 2.854, 7.929431], [2.721529, 2.862062, 15.861464], [0.127234, -0.02855, 3.967825], [0.0, 0.0, 11.894147], [-0.10249, 0.135198, 19.871712], [2.97465, 2.828746, 3.960565], [2.854, 2.854, 11.894147], [2.923956, 3.036414, 19.842808], [2.848319, 5.655708, 2.029113], [2.853994, 5.70798, 9.911789], [2.794334, 5.740121, 17.823407], [0.032798, 2.794497, 2.023678], [6e-06, 2.85398, 9.911789], [-0.009502, 2.870061, 17.820942], [2.877138, -0.011482, 5.972191], [2.854006, 2e-05, 13.876505], [5.727071, 2.841474, 5.973423], [5.707994, 2.85402, 13.876505], [5.765765, 2.980678, 21.809544], [1.451364, 1.494175, 23.249672], [1.075544, 1.777609, 31.253127], [1.068466, 1.789404, 39.268994], [4.210356, 1.19222, 24.405226], [3.929544, 1.076391, 32.400063], [3.926045, 1.088765, 40.386469], [4.04778, 1.048095, 0.056867], [2.047146, 4.67298, 23.312995], [1.778456, 4.631609, 31.253127], [1.758297, 4.626888, 39.247078], [4.730707, 3.950612, 24.377952], [4.632456, 3.930391, 32.400063], [4.60541, 3.965197, 40.433786], [4.693793, 4.027247, 0.06517], [0.90457, 0.389932, 25.874777], [0.807572, 0.398198, 33.830727], [0.849396, 0.436873, 41.829969], [2.071148, 3.274642, 25.8167], [2.046428, 3.252198, 33.830727], [2.036679, 3.283937, 41.83664], [1.036542, 1.812924, 28.358226], [1.075544, 1.777609, 36.408327], [1.123984, 1.792535, 44.492886], [3.945893, 1.09797, 27.221456], [3.929544, 1.076391, 35.261391], [4.010699, 1.14846, 43.204739], [1.729821, 4.596643, 28.47503], [1.778456, 4.631609, 36.408327], [1.842698, 4.683994, 44.417413], [4.591474, 3.979362, 27.210141], [4.632456, 3.930391, 35.261391], [4.665949, 3.972077, 43.289315], [5.146152, 5.697542, 21.744053], [4.889136, 5.313569, 29.828184], [4.900428, 5.309802, 37.838991], [5.031316, 5.432391, 45.833227], [3.656964, 2.457187, 29.816066], [3.661572, 2.455802, 37.838991], [3.613, 2.525161, 45.76834], [0.186691, -0.061087, 23.862689], [0.0, 0.0, 31.826595], [0.006101, 0.012032, 39.839439], [2.920298, 2.831182, 23.862939], [2.854, 2.854, 31.826595], [2.843909, 2.866978, 39.837203], [2.885361, 2.915113, -0.104288], [0.013134, -0.005381, 27.827992], [0.0, 0.0, 35.834859], [0.05986, 0.037605, 43.823055], [2.847348, 2.872189, 27.818973], [2.854, 2.854, 35.834859], [2.847622, 2.87765, 43.806694], [3.046115, 5.402562, 25.710445], [2.942895, 5.379155, 33.830727], [2.983276, 5.403187, 41.851813], [5.63687, 2.502425, 25.89683], [5.619105, 2.525155, 33.830727], [5.5988, 2.546672, 41.836243], [2.792175, 0.326027, 21.697177], [2.769935, 0.323978, 29.829016], [2.765105, 0.328845, 37.838991], [2.756842, 0.361886, 45.903389], [0.099812, 3.194663, 29.83796], [0.088895, 3.182845, 37.838991], [0.057697, 3.213061, 45.889714]]}}, "run_times": ["r²SCAN relaxation of a strained layer in the DFT code, 4 runs (20 atoms): 21 to 73 s each on 16 vCPUs (AMD EPYC, Intel Xeon).", "r²SCAN bands and permittivity of a strained layer in the DFT code, 2 runs (20 atoms): 48 to 156 s each on 16 vCPUs (AMD EPYC, Intel Xeon).", "r²SCAN, HSE06, dielectric-dependent hybrid and spin–orbit levels of a strained layer in the DFT code, 2 runs (20 atoms): 100 to 102 s each on 16 vCPUs (AMD EPYC).", "r²SCAN relaxation of the superlattice (120 atoms): 364 s on 16 vCPUs (Intel Xeon)."]}